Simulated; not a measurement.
{"reaction": "AlMe2(OiPr) + NH3 → AlMe(NH2)(OiPr) + CH4", "what": "Exchange of Me in isopropoxodimethylaluminium (DMAI) with NH3, in the gas", "ligands": {"Me": "methyl", "OiPr": "isopropoxo", "NH2": "amido"}, "about": "Each species is calculated as one uncharged molecule in vacuum, in its lowest form found, whatever its form in a real solid, liquid or vapour. Molecules are chosen to fill series, and some have never been made.", "series": ["Exchange of Me in MMe2(OiPr) with NH3, in the gas", "Exchange of Me in AlMe2Z with NH3, in the gas", "Exchange of Me in AlMe2(OiPr) with a co-reactant, in the gas"], "method": {"program": "The DFT code, in Gaussian basis sets, with all electrons and scalar relativity (X2C).", "structures": "Shapes, conformers and spins were searched with the learned potential OrbMol-v2. The lowest few of each spin were then relaxed in PBE0-D3(BJ), which also gave the harmonic vibrations. That used x2c-TZVPPall on C and H, and the energies' basis on other atoms.", "energies": "Single points on those structures, each with a search for lower electronic states, in x2c-TZVPPall (quadruple zeta from K on) with added diffuse functions, and with no counterpoise correction. Open shells are unrestricted, and so is a singlet where that lowers it. Each species has the spin that is lowest in ωB97M-V, which is the main method. ωB97M(2) is a double hybrid.", "CCSD(T)": "On restricted Hartree–Fock orbitals, in x2c-TZVPPall, plus MP2's change on going to x2c-QZVPPall with added diffuse functions. Hf to Hg instead have cc-pwCVTZ-PP and cc-pwCVQZ-PP, with core potentials. The valence is correlated, with any shells just under it, and the rest is frozen. It isn't extrapolated to a complete basis.", "thermal_terms": "An ideal gas at 1 bar, of rigid rotors with PBE0-D3(BJ)'s unscaled harmonic vibrations. The entropy of modes under about 100 cm⁻¹ is damped by Grimme's formula. Only one conformer counts, so entropies and free energies of floppy molecules are rough. All the methods share these terms, and the spin–orbit shift.", "charges_and_bond_orders": "Intrinsic charges and spin populations come from the DFT code's own form of intrinsic atomic orbitals, and bond orders are Wiberg–Mayer indices in similar orbitals.", "spin_orbit_coupling": "Only degenerate radicals' first-order lowering is counted, from their PBE0 orbitals, or for a free atom from the DFT code's built-in PBE atom."}, "check_against_measurements": "This reaction counts as unchecked, as the check had too few cases like it. On 30 measured exchange enthalpies (nearly all the mean, per ligand, of replacing all of a centre's halides, methyls or hydrides with HF or water), ωB97M-V is off by a mean of 5 kJ/mol (11%), and passes the marks that were set beforehand.", "check_of_the_search": "Of 139 random reactions that were searched again, with 2.5 times the effort and other random starts, 0 of 263 species and 2 of 32 saddles came out over 4 kJ/mol lower. The largest fall in a barrier was 41 kJ/mol (13%). The reaction enthalpies moved by a mean of 0.1 kJ/mol (0.04%). That leaves out 1 whose repeat hadn't ended.", "products_less_reactants": {"enthalpy_at_298_K_kJ_per_mol": {"ωB97M-V": -91.7, "PBE0-D3(BJ)": -88.0, "r²SCAN-D4": -94.4, "ωB97M(2)": -92.7, "CCSD(T)": -94.8}, "agreement": "The 5 values agree on its sign. They span 7 kJ/mol, or 7% of ωB97M-V's.", "its_parts_kJ_per_mol": {"ωB97M-V electronic energy": -92.5, "spin–orbit shift": 0.0, "PBE0-D3(BJ) zero-point energy": 2.1, "heating to 298 K": -1.3}, "PBE0-D3(BJ)_entropy_at_298_K_J_per_mol_K": -14, "ωB97M-V_Gibbs_energy_at_1_bar_kJ_per_mol": {"298 K": -87, "500 K": -85, "700 K": -84}, "D3(BJ)_dispersion's_part_of_PBE0's_value_kJ_per_mol": 0.5}, "barrier": {"path": "One step, in the reactant's spin, in which one molecule of the co-reactant binds to the centre, and passes a hydrogen to the leaving ligand's donor atom. No other mechanism was searched, and one may be faster. Any complex of the two reactants isn't calculated here. Where a Lewis acid meets a base such as NH3 or H2O, the barrier from their complex can be higher by 100 kJ/mol or more.", "search": "It's the lowest found in 32 tries with the learned potential OrbMol-v2, refined in PBE0-D3(BJ). Only the potential's own saddle, which lies close by, was followed downhill to both sides.", "check_against_measurements": "This kind of step is unchecked, as the check had no such case. A check on 9 measured activation energies (of β-hydride elimination from alkyls of B, Al and Ga, and of the decay of SiH4, Si2H6 and GeH4) missed its marks, as only 5 gave a saddle in PBE0. With ωB97M-V added for such saddles, 9 of the same cases give one, and ωB97M-V is off by a mean of 10 kJ/mol (6.3%), and most on Si2H6, whose saddle lies under its products. Its changes between like molecules are 83% off, and too few are clear for a verdict.", "from_the_separate_reactants_to_the_saddle_without_tunnelling": {"enthalpy_at_298_K_kJ_per_mol": {"ωB97M-V": 27.3, "PBE0-D3(BJ)": 13.0, "r²SCAN-D4": 5.9, "ωB97M(2)": 32.1, "CCSD(T)": 29.5}, "agreement": "The 5 values agree on its sign. They span 26 kJ/mol, or 96% of ωB97M-V's.", "its_parts_kJ_per_mol": {"ωB97M-V electronic energy": 35.2, "spin–orbit shift": 0.0, "PBE0-D3(BJ) zero-point energy": -2.5, "heating to 298 K": -5.3}, "PBE0-D3(BJ)_entropy_at_298_K_J_per_mol_K": -158, "ωB97M-V_Gibbs_energy_at_1_bar_kJ_per_mol": {"298 K": 75, "500 K": 106, "700 K": 137}, "D3(BJ)_dispersion's_part_of_PBE0's_value_kJ_per_mol": -10.9}, "saddle_in_PBE0-D3(BJ)": {"imaginary_wavenumber_cm⁻¹": 1415, "breaking": [{"bond": "N–H", "length_Å": 1.334, "order": 0.41}, {"bond": "Al–C", "length_Å": 2.174, "order": 0.32}], "forming": [{"bond": "C–H", "length_Å": 1.428, "order": 0.39}, {"bond": "Al–N", "length_Å": 1.899, "order": 0.52}], "moving_hydrogen's_intrinsic_charge_e": 0.28, "centre's_intrinsic_charge_e": 1.3, "atoms_Å": "Al 0.000 0.000 0.000; C -1.706 -0.058 -1.346; H -2.168 -0.938 -1.800; H -0.956 0.270 -2.082; H -2.445 0.743 -1.283; C 0.443 1.863 0.366; H -0.431 2.441 0.680; H 0.859 2.364 -0.513; H 1.189 1.945 1.162; C 2.066 -0.556 -2.676; C 2.336 -1.053 -1.265; C 3.013 -2.409 -1.274; O 1.147 -1.146 -0.531; H 2.989 -0.495 -3.257; H 1.616 0.440 -2.659; H 1.380 -1.236 -3.186; H 3.014 -0.336 -0.776; H 3.192 -2.749 -0.253; H 2.372 -3.142 -1.770; H 3.969 -2.370 -1.801; N -1.195 -0.891 1.177; H -1.696 -0.596 -0.024; H -1.629 -0.443 1.971; H -1.067 -1.875 1.367"}}, "rates": {"method": "Transition-state theory for this one path, with no tunnelling or recrossing, for a free precursor molecule in 100 Pa of the co-reactant. It's capped where the step or its reverse would outrun the collisions of hard spheres 5 Å across. Where the two bind by over about 90 kJ/mol, most of the precursor can be held as their complex, and reacts more slowly than this. It's the forward rate alone, in the high-pressure limit, so a small molecule at a reactor's pressure can be far slower, and a surface far faster. The rates aren't checked against measurements, and an error of 10 kJ/mol changes one 8-fold at 300 °C. The methods share their entropies, whose error can be tenfold too, and isn't in the spread.", "200 °C": {"log10_of_the_rate_per_s": {"ωB97M-V": -1.3, "PBE0-D3(BJ)": 0.3, "r²SCAN-D4": 1.1, "ωB97M(2)": -1.8, "CCSD(T)": -1.5}, "spread_across_methods_in_powers_of_ten": 2.9, "in_ωB97M-V": {"set_by": "the saddle", "ΔH_kJ_per_mol": 28, "log10_of_the_prefactor_of_exp(−ΔH/RT)_per_s": 1.8}}, "300 °C": {"log10_of_the_rate_per_s": {"ωB97M-V": -0.6, "PBE0-D3(BJ)": 0.7, "r²SCAN-D4": 1.3, "ωB97M(2)": -1.1, "CCSD(T)": -0.8}, "spread_across_methods_in_powers_of_ten": 2.4, "in_ωB97M-V": {"set_by": "the saddle", "ΔH_kJ_per_mol": 29, "log10_of_the_prefactor_of_exp(−ΔH/RT)_per_s": 2.0}}, "400 °C": {"log10_of_the_rate_per_s": {"ωB97M-V": -0.2, "PBE0-D3(BJ)": 1.0, "r²SCAN-D4": 1.5, "ωB97M(2)": -0.5, "CCSD(T)": -0.3}, "spread_across_methods_in_powers_of_ten": 2.0, "in_ωB97M-V": {"set_by": "the saddle", "ΔH_kJ_per_mol": 30, "log10_of_the_prefactor_of_exp(−ΔH/RT)_per_s": 2.2}}}, "species": [{"species": "AlMe2(OiPr)", "name": "isopropoxodimethylaluminium (DMAI)", "formula": "C5H13AlO", "spin": "singlet", "starts_relaxed": {"by the learned potential": 32, "by DFT, until clearly higher": 3}, "in_PBE0-D3(BJ)": {"bonds_to_the_centre": [{"ligand": "Me", "count": 2, "distances_Å": {"Al–C": 1.944}, "bond_order": 0.83, "relaxed_force_constant_N_per_m": 237, "ligand's_intrinsic_charge_e": -0.38}, {"ligand": "OiPr", "count": 1, "distances_Å": {"Al–O": 1.697}, "bond_order": 0.82, "relaxed_force_constant_N_per_m": 389, "ligand's_intrinsic_charge_e": -0.49}], "angles_degrees": {"C–Al–C": [125], "C–Al–O": [116, 118]}, "centre's_charge_e": {"intrinsic": 1.26, "Bader": 2.36}, "dipole_moment_D": 0.89, "highest_filled_level_eV": -7.51, "orbital_gap_eV": 7.06, "zero_point_energy_kJ_per_mol": 444.2, "entropy_at_298_K_J_per_mol_K": 440, "strongest_harmonic_infrared_bands_[cm⁻¹,km/mol]": [[720, 120], [765, 130], [1066, 127], [1202, 150], [3127, 124]], "atoms_Å": "Al 0.000 0.000 0.000; C -1.861 -0.371 -0.423; H -2.332 -0.948 0.379; H -1.961 -0.948 -1.344; H -2.444 0.548 -0.528; C 0.615 1.293 1.327; H -0.212 1.831 1.797; H 1.281 2.037 0.880; H 1.185 0.806 2.124; C 3.123 -0.512 -2.158; C 2.566 -0.912 -0.805; C 3.035 -2.294 -0.392; O 1.161 -0.894 -0.857; H 4.215 -0.514 -2.149; H 2.783 0.488 -2.433; H 2.779 -1.211 -2.923; H 2.924 -0.188 -0.057; H 2.632 -2.560 0.587; H 2.689 -3.036 -1.115; H 4.125 -2.339 -0.340"}}, {"species": "NH3", "name": "ammonia", "formula": "H3N", "smiles": "N", "spin": "singlet"}, {"species": "AlMe(NH2)(OiPr)", "name": "amido(isopropoxo)(methyl)aluminium", "formula": "C4H12AlNO", "spin": "singlet", "starts_relaxed": {"by the learned potential": 32, "by DFT, until clearly higher": 3}, "in_PBE0-D3(BJ)": {"bonds_to_the_centre": [{"ligand": "Me", "count": 1, "distances_Å": {"Al–C": 1.939}, "bond_order": 0.84, "relaxed_force_constant_N_per_m": 243, "ligand's_intrinsic_charge_e": -0.38}, {"ligand": "NH2", "count": 1, "distances_Å": {"Al–N": 1.771}, "bond_order": 0.91, "relaxed_force_constant_N_per_m": 383, "ligand's_intrinsic_charge_e": -0.42}, {"ligand": "OiPr", "count": 1, "distances_Å": {"Al–O": 1.693}, "bond_order": 0.79, "relaxed_force_constant_N_per_m": 385, "ligand's_intrinsic_charge_e": -0.5}], "angles_degrees": {"C–Al–N": [122], "C–Al–O": [119], "N–Al–O": [119]}, "centre's_charge_e": {"intrinsic": 1.29, "Bader": 2.41}, "dipole_moment_D": 1.3, "highest_filled_level_eV": -7.25, "orbital_gap_eV": 6.76, "zero_point_energy_kJ_per_mol": 419.4, "entropy_at_298_K_J_per_mol_K": 432, "strongest_harmonic_infrared_bands_[cm⁻¹,km/mol]": [[382, 142], [764, 121], [835, 135], [1067, 127], [1207, 207]], "atoms_Å": "Al 0.000 0.000 0.000; C 1.360 -0.988 0.967; H 1.397 -2.027 0.629; H 2.356 -0.560 0.840; H 1.142 -1.013 2.038; N 0.368 1.472 -0.914; H -0.297 2.019 -1.435; H 1.280 1.890 -0.984; C -2.862 -0.541 -2.011; C -2.796 -0.112 -0.556; C -3.964 -0.656 0.242; O -1.599 -0.557 0.030; H -2.825 -1.631 -2.079; H -3.786 -0.197 -2.481; H -2.020 -0.134 -2.575; H -2.838 0.988 -0.519; H -3.955 -1.748 0.217; H -3.894 -0.339 1.284; H -4.914 -0.306 -0.165"}}, {"species": "CH4", "name": "methane", "formula": "CH4", "smiles": "C", "spin": "singlet"}], "run_times": ["search over shapes, conformers and spins, with the learned potential OrbMol-v2, 4 runs (4 to 20 atoms): 11 to 158 s each on 4 vCPUs (AMD EPYC).", "PBE0-D3(BJ) relaxations and vibrations, in the DFT code, 2 runs (19 to 20 atoms): 86 to 104 s each on 8 vCPUs (AMD EPYC).", "single points in four functionals, with PBE0's charges and bond orders, in the DFT code, 3 runs (19 to 24 atoms): 49 to 74 s each on 8 vCPUs (AMD EPYC).", "PBE0-D3(BJ) relaxations and vibrations, in the DFT code, 2 runs (4 to 5 atoms): 7 s each on 4 vCPUs (AMD EPYC).", "single points in four functionals, with PBE0's charges and bond orders, in the DFT code, 2 runs (4 to 5 atoms): 14 to 15 s each on 4 vCPUs (AMD EPYC).", "CCSD(T) in a triple-zeta basis, and MP2 in a quadruple-zeta one, in the DFT code, 2 runs (19 to 20 atoms): 117 to 136 s each on 16 vCPUs (AMD EPYC).", "CCSD(T) in a triple-zeta basis, and MP2 in a quadruple-zeta one, in the DFT code, 2 runs (4 to 5 atoms): 3 to 5 s each on 4 vCPUs (AMD EPYC).", "search for the saddle point, with the learned potential OrbMol-v2 (24 atoms): 484 s on 4 vCPUs (AMD EPYC).", "PBE0-D3(BJ) saddle search and vibrations, in the DFT code (24 atoms): 60 s on 8 vCPUs (AMD EPYC).", "CCSD(T) in a triple-zeta basis, and MP2 in a quadruple-zeta one, in the DFT code (24 atoms): 213 s on 32 vCPUs (AMD EPYC)."]}